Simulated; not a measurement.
{"material": "amorphous Zr₀.₈La₀.₂O₁.₉ on monolayer WSe₂", "family": "amorphous insulators on monolayer channels", "design": {"channel": "WSe2", "host": "Zr", "guest": "La", "share": 0.2, "nitrogen": 0}, "what": "one periodic stack of amorphous Zr₀.₈La₀.₂O₁.₉ and monolayer WSe₂, with two interfaces", "formula": "La8W12Zr32H8O80Se24", "method": "A stack is periodic, with one perfect trigonal prismatic sheet of 12 formula units between the two faces of a film of the insulator. The film was melted and quenched alone by the learned potential PET-MAD, with every mass set to 25 u, and four hydrogens on each face, which extra anions balance (two H₂O in an oxide). Restraints kept it within 21 Å, the anions apart, and each hydrogen on an anion near its face. That potential, with D3's dispersion, laid the sheet on the film and set the stack's height. Then r²SCAN+rVV10 relaxed its atoms for up to about eight steps at Γ, and r²SCAN at one other k-point lined up the sheet and the film's middle by the potentials at their atoms. The insulator's edges are medians over 6 cells of the glass alone, which PET-MAD quenched and r²SCAN relaxed. They are from PBE0 with 1/ε∞ of exact exchange, in one snapshot of PET-MAD's zero-point and 300 K vibrations. The sheet is cut from the 2H crystal, as r²SCAN+rVV10 relaxes that. Its edges are the free sheet's in HSE06, each moved as spin–orbit coupling moves r²SCAN's. The code is our DFT code, but for the crystal, the spin–orbit shifts and the glass's ε∞, which are VASP's.", "check_against_measurements": {"summary": "This method failed its check, against 20 barriers for holes by photoemission on MoS₂ and WS₂ of one or more layers. A change of insulator was 1.31 eV off (root mean square), where 0.5 was allowed and predicting no change gives 1.28. The values were 1.0 eV off, and the worst, one each of TiO₂ and ZnO, 2.5 eV. Three changes of channel on silica were 0.95 eV off, against 0.57. Six conduction edges by internal photoemission were from 0.4 eV too low to 1.4 eV too high. These figures are from before hydrogen was tethered to the anions in the melt. The channel's gap, which the barrier for electrons subtracts, is unchecked, as are the density, the permittivity and the bonds.", "properties": {}}, "caveats": ["The barriers rest on the dipoles of the film's faces, which the potential and the assumed amount of hydrogen set, and the standard errors leave that out. The potential feels no long-range field, and nothing keeps a film unpolarised. So a stack's barriers are for the film's middle, between faces whose own can differ by 2 eV. An insulator that is grown on a sheet may meet it quite differently, and its screening of the sheet's gap isn't included.", "A stack has a gap if r²SCAN gives it over 0.3 eV at its one k-point. The others are averaged in, and the mean is unsound if they are the majority.", "By our own rule, a cell is partly crystallised if its cations' strongest Bragg peak is over half a perfect crystal's. Glassy ones have 0.15 to 0.4 of it, and some lie between.", "The hybrid's gaps of these glasses can miss those of real films by about 2 eV either way. Silica's is 9.9 eV against a measured 8.9 (Afanas'ev and Stesmans, 2000).", "The quick quench leaves defects in some films, such as molecules of water, or silicon with under four anions."], "this_stack": {"electron_barrier_ev": 1.597, "hole_barrier_ev": 2.345, "r2scan_gap_at_one_k_point_ev": 2.246}, "mean_of_all_stacks": {"electron_barrier_ev": 1.833, "hole_barrier_ev": 2.112, "percent_with_a_gap": 100.0}, "partly_crystallised": false, "strongest_bragg_peak_of_the_cations": 0.289, "closest_pair_across_without_hydrogen": {"atoms": "Se–O", "angstrom": 2.94}, "hydrogens_on_no_anion": 0, "oxygens_with_two_or_more_hydrogens": 0, "quench_ps": 15.0, "structure_from_learned_potential": {"lattice_angstrom": [[11.424, 0.0, 0.0], [-5.712, 9.894, 0.0], [0.0, 0.0, 24.181]], "sites_fractional": [["W", 0.1523, 0.6425, 0.055], ["Se", 0.8178, 0.3083, 0.9861], ["Se", 0.818, 0.3078, 0.1239], ["W", 0.3185, 0.9749, 0.0544], ["Se", 0.985, 0.642, 0.9869], ["Se", 0.985, 0.6417, 0.1239], ["W", 0.1495, 0.1398, 0.0538], ["Se", 0.8188, 0.8097, 0.9874], ["Se", 0.8184, 0.8086, 0.1239], ["W", 0.3182, 0.4763, 0.0544], ["Se", 0.9833, 0.1412, 0.9855], ["Se", 0.9857, 0.1425, 0.1237], ["W", 0.485, 0.8086, 0.055], ["Se", 0.1503, 0.4752, 0.9865], ["Se", 0.1515, 0.4749, 0.1234], ["W", 0.4847, 0.3065, 0.0544], ["Se", 0.1512, 0.9737, 0.9855], ["Se", 0.1524, 0.976, 0.1235], ["W", 0.6512, 0.6416, 0.0554], ["Se", 0.3182, 0.3084, 0.9855], ["Se", 0.3165, 0.3069, 0.1206], ["W", 0.8183, 0.9763, 0.0554], ["Se", 0.4864, 0.6425, 0.9861], ["Se", 0.4841, 0.6412, 0.1238], ["W", 0.6513, 0.1414, 0.0549], ["Se", 0.3188, 0.808, 0.9854], ["Se", 0.3187, 0.8091, 0.1237], ["W", 0.8181, 0.4743, 0.0553], ["Se", 0.4851, 0.141, 0.9853], ["Se", 0.4844, 0.1411, 0.1237], ["W", 0.9859, 0.8091, 0.0552], ["Se", 0.651, 0.474, 0.9873], ["Se", 0.6502, 0.4737, 0.1237], ["W", 0.984, 0.3076, 0.0548], ["Se", 0.6521, 0.9751, 0.9862], ["Se", 0.6511, 0.9753, 0.124], ["O", 0.15, 0.9879, 0.2869], ["O", 0.3106, 0.7201, 0.6243], ["O", 0.8496, 0.3314, 0.6164], ["Zr", 0.9894, 0.9737, 0.6059], ["Zr", 0.4563, 0.0125, 0.6727], ["Zr", 0.2186, 0.9165, 0.3523], ["Zr", 0.3612, 0.4478, 0.3141], ["O", 0.3593, 0.9371, 0.5685], ["O", 0.1943, 0.4843, 0.3088], ["Zr", 0.1898, 0.3598, 0.8018], ["O", 0.9591, 0.7307, 0.4742], ["O", 0.722, 0.3138, 0.5245], ["O", 0.1258, 0.9321, 0.5528], ["Zr", 0.0448, 0.9353, 0.4706], ["O", 0.8055, 0.532, 0.6572], ["Zr", 0.7002, 0.3416, 0.6852], ["O", 0.7258, 0.5883, 0.7585], ["O", 0.3583, 0.376, 0.7694], ["O", 0.3976, 0.5933, 0.3795], ["O", 0.9125, 0.9287, 0.6873], ["La", 0.2271, 0.358, 0.5335], ["O", 0.7521, 0.7011, 0.3786], ["Zr", 0.5011, 0.1326, 0.8059], ["Zr", 0.2449, 0.5519, 0.6685], ["O", 0.7814, 0.3766, 0.7657], ["O", 0.3896, 0.5013, 0.6744], ["O", 0.1069, 0.6667, 0.5543], ["Zr", 0.5691, 0.3603, 0.5065], ["O", 0.9716, 0.8478, 0.7787], ["O", 0.9022, 0.9372, 0.5329], ["Zr", 0.9716, 0.2729, 0.6597], ["O", 0.2131, 0.883, 0.4439], ["O", 0.5748, 0.948, 0.6273], ["Zr", 0.8568, 0.6097, 0.3987], ["O", 0.6133, 0.7819, 0.5064], ["O", 0.7891, 0.4617, 0.3426], ["Zr", 0.3182, 0.6916, 0.333], ["O", 0.1018, 0.1745, 0.8306], ["O", 0.0843, 0.2324, 0.7209], ["Zr", 0.0339, 0.5368, 0.7729], ["La", 0.4676, 0.9934, 0.4472], ["Zr", 0.7626, 0.9646, 0.4833], ["O", 0.2557, 0.8543, 0.6971], ["O", 0.3618, 0.3673, 0.2447], ["La", 0.39, 0.7634, 0.8083], ["Zr", 0.8509, 0.3092, 0.462], ["Zr", 0.8142, 0.2, 0.7883], ["O", 0.0401, 0.4647, 0.6937], ["O", 0.5126, 0.9526, 0.7417], ["O", 0.5559, 0.3063, 0.8437], ["O", 0.333, 0.9617, 0.8199], ["O", 0.1691, 0.6139, 0.395], ["La", 0.5644, 0.6159, 0.4369], ["O", 0.7807, 0.1874, 0.7063], ["Zr", 0.4569, 0.7917, 0.5563], ["Zr", 0.1891, 0.8207, 0.612], ["O", 0.4279, 0.5911, 0.5699], ["Zr", 0.7171, 0.4877, 0.8292], ["O", 0.5611, 0.5498, 0.8324], ["O", 0.6542, 0.1187, 0.8363], ["O", 0.9405, 0.5106, 0.4584], ["O", 0.1674, 0.7082, 0.8122], ["O", 0.6723, 0.2188, 0.4175], ["Zr", 0.1393, 0.6904, 0.4698], ["Zr", 0.3072, 0.1066, 0.559], ["O", 0.0911, 0.3899, 0.4689], ["O", 0.5324, 0.7228, 0.7546], ["O", 0.8237, 0.0335, 0.304], ["O", 0.4216, 0.3215, 0.5765], ["Zr", 0.5449, 0.5331, 0.6137], ["O", 0.3951, 0.1202, 0.3791], ["O", 0.6665, 0.4616, 0.4382], ["O", 0.8493, 0.1662, 0.5113], ["La", 0.9178, 0.9155, 0.3367], ["O", 0.1965, 0.1445, 0.4902], ["O", 0.0194, 0.7656, 0.3604], ["Zr", 0.015, 0.043, 0.7684], ["La", 0.6876, 0.9099, 0.701], ["O", 0.5069, 0.1818, 0.7252], ["O", 0.3027, 0.0538, 0.6403], ["O", 0.6008, 0.9917, 0.5231], ["O", 0.2071, 0.7652, 0.2879], ["La", 0.8783, 0.5455, 0.5678], ["Zr", 0.6097, 0.3055, 0.3577], ["O", 0.588, 0.1872, 0.6258], ["O", 0.9142, 0.2767, 0.3818], ["O", 0.2869, 0.5127, 0.8606], ["O", 0.915, 0.5226, 0.846], ["O", 0.6703, 0.6876, 0.6661], ["O", 0.1341, 0.0289, 0.392], ["O", 0.6687, 0.9783, 0.4113], ["O", 0.0012, 0.3517, 0.8062], ["Zr", 0.3053, 0.217, 0.414], ["Zr", 0.7429, 0.1136, 0.348], ["Zr", 0.7143, 0.1387, 0.5823], ["O", 0.4529, 0.6583, 0.2794], ["La", 0.3107, 0.24, 0.6871], ["Zr", 0.8683, 0.7193, 0.7017], ["O", 0.829, 0.0321, 0.7792], ["O", 0.86, 0.0907, 0.6178], ["O", 0.4104, 0.3886, 0.4682], ["Zr", 0.5307, 0.5498, 0.7441], ["O", 0.6674, 0.538, 0.5513], ["O", 0.0103, 0.6767, 0.7296], ["O", 0.1529, 0.1544, 0.6026], ["O", 0.4699, 0.3773, 0.3565], ["O", 0.2405, 0.5595, 0.7559], ["O", 0.341, 0.7485, 0.4901], ["O", 0.8952, 0.9535, 0.4296], ["O", 0.6333, 0.1779, 0.3088], ["O", 0.7916, 0.6309, 0.8887], ["O", 0.382, 0.8779, 0.3618], ["O", 0.1429, 0.3953, 0.6153], ["O", 0.9891, 0.7882, 0.6292], ["Zr", 0.1613, 0.8647, 0.7682], ["O", 0.5503, 0.4099, 0.6806], ["O", 0.2132, 0.3061, 0.3718], ["Zr", 0.1128, 0.4094, 0.3863], ["O", 0.198, 0.0575, 0.7481], ["O", 0.437, 0.162, 0.4929], ["H", 0.352, 0.3302, 0.2081], ["H", 0.1165, 0.7049, 0.2753], ["H", 0.1643, 0.97, 0.2493], ["H", 0.4546, 0.6635, 0.2395], ["H", 0.2614, 0.4986, 0.8991], ["H", 0.9602, 0.5951, 0.8722], ["H", 0.4791, 0.4878, 0.8513], ["H", 0.7352, 0.6709, 0.892]]}, "structure_after_r2scan": {"lattice_angstrom": [[11.424, 0.0, 0.0], [-5.712, 9.894, 0.0], [0.0, 0.0, 24.181]], "sites_fractional": [["W", 0.1287, 0.6322, 0.0505], ["Se", 0.7944, 0.2988, 0.9804], ["Se", 0.7944, 0.2982, 0.1188], ["W", 0.295, 0.9656, 0.0492], ["Se", 0.9629, 0.6328, 0.9817], ["Se", 0.9614, 0.6319, 0.1193], ["W", 0.1262, 0.1305, 0.0486], ["Se", 0.7952, 0.8005, 0.9819], ["Se", 0.795, 0.7991, 0.1193], ["W", 0.2946, 0.4661, 0.0491], ["Se", 0.9596, 0.1314, 0.98], ["Se", 0.9622, 0.1325, 0.1189], ["W", 0.4621, 0.7994, 0.0502], ["Se", 0.1263, 0.4655, 0.9809], ["Se", 0.1283, 0.4646, 0.119], ["W", 0.4618, 0.2979, 0.049], ["Se", 0.1273, 0.964, 0.9798], ["Se", 0.1288, 0.9663, 0.1184], ["W", 0.6286, 0.6317, 0.0502], ["Se", 0.2946, 0.2985, 0.9797], ["Se", 0.2934, 0.2972, 0.1161], ["W", 0.7945, 0.9664, 0.0504], ["Se", 0.4637, 0.6339, 0.981], ["Se", 0.461, 0.6314, 0.1189], ["W", 0.6276, 0.1319, 0.0495], ["Se", 0.2952, 0.798, 0.9806], ["Se", 0.2954, 0.7998, 0.1191], ["W", 0.7948, 0.4654, 0.0499], ["Se", 0.4615, 0.1315, 0.9797], ["Se", 0.4611, 0.1319, 0.1186], ["W", 0.9619, 0.7989, 0.05], ["Se", 0.628, 0.465, 0.9809], ["Se", 0.6274, 0.464, 0.119], ["W", 0.9609, 0.298, 0.0497], ["Se", 0.6281, 0.9653, 0.9807], ["Se", 0.6279, 0.9664, 0.1193], ["O", 0.1543, 0.9897, 0.2889], ["O", 0.3156, 0.7227, 0.625], ["O", 0.8565, 0.3327, 0.6179], ["Zr", 0.9952, 0.9765, 0.6075], ["Zr", 0.4642, 0.0166, 0.6765], ["Zr", 0.2261, 0.9197, 0.3538], ["Zr", 0.3647, 0.4484, 0.3141], ["O", 0.3642, 0.9405, 0.5668], ["O", 0.1985, 0.4858, 0.3109], ["Zr", 0.1965, 0.3606, 0.8032], ["O", 0.9651, 0.7337, 0.4759], ["O", 0.7284, 0.3187, 0.5258], ["O", 0.1312, 0.9355, 0.5545], ["Zr", 0.0505, 0.9378, 0.4723], ["O", 0.8121, 0.5341, 0.6593], ["Zr", 0.7073, 0.3436, 0.6874], ["O", 0.7343, 0.5906, 0.76], ["O", 0.3658, 0.3791, 0.771], ["O", 0.4094, 0.599, 0.3778], ["O", 0.9199, 0.9314, 0.6896], ["La", 0.2346, 0.3612, 0.5351], ["O", 0.7609, 0.7051, 0.3795], ["Zr", 0.5071, 0.1332, 0.8089], ["Zr", 0.2513, 0.5546, 0.6701], ["O", 0.7901, 0.3801, 0.7677], ["O", 0.3965, 0.5042, 0.6762], ["O", 0.1131, 0.6715, 0.5554], ["Zr", 0.5751, 0.3652, 0.5081], ["O", 0.9794, 0.8501, 0.7807], ["O", 0.9082, 0.9406, 0.5345], ["Zr", 0.9784, 0.2749, 0.6618], ["O", 0.2205, 0.8869, 0.4457], ["O", 0.5796, 0.9515, 0.6301], ["Zr", 0.8633, 0.6122, 0.3999], ["O", 0.6205, 0.7849, 0.5072], ["O", 0.7939, 0.4652, 0.3435], ["Zr", 0.3241, 0.6938, 0.3333], ["O", 0.1112, 0.1768, 0.8322], ["O", 0.0928, 0.235, 0.7228], ["Zr", 0.0407, 0.5383, 0.775], ["La", 0.4732, 0.9959, 0.4495], ["Zr", 0.7698, 0.9681, 0.4846], ["O", 0.2653, 0.8571, 0.6995], ["O", 0.3553, 0.3625, 0.2444], ["La", 0.397, 0.7641, 0.8114], ["Zr", 0.8559, 0.3121, 0.4637], ["Zr", 0.821, 0.202, 0.7912], ["O", 0.0455, 0.465, 0.6953], ["O", 0.5216, 0.9587, 0.7457], ["O", 0.5648, 0.3083, 0.8459], ["O", 0.3382, 0.9634, 0.8233], ["O", 0.1789, 0.617, 0.3969], ["La", 0.5713, 0.6196, 0.4375], ["O", 0.788, 0.1905, 0.7087], ["Zr", 0.4635, 0.7944, 0.5577], ["Zr", 0.198, 0.8265, 0.6134], ["O", 0.4356, 0.594, 0.5718], ["Zr", 0.726, 0.4886, 0.8304], ["O", 0.5698, 0.5499, 0.8338], ["O", 0.662, 0.1221, 0.8393], ["O", 0.949, 0.5138, 0.4584], ["O", 0.1733, 0.7091, 0.8149], ["O", 0.6783, 0.2217, 0.4185], ["Zr", 0.1461, 0.6938, 0.4712], ["Zr", 0.3137, 0.1091, 0.5598], ["O", 0.0973, 0.3922, 0.471], ["O", 0.538, 0.724, 0.7562], ["O", 0.828, 0.0345, 0.3056], ["O", 0.4285, 0.3236, 0.5783], ["Zr", 0.5524, 0.5367, 0.6158], ["O", 0.4014, 0.1228, 0.38], ["O", 0.6733, 0.466, 0.4397], ["O", 0.854, 0.169, 0.5126], ["La", 0.9255, 0.9183, 0.3374], ["O", 0.2027, 0.1475, 0.4918], ["O", 0.0276, 0.7676, 0.3631], ["Zr", 0.0224, 0.0448, 0.7701], ["La", 0.6956, 0.9132, 0.7031], ["O", 0.5144, 0.1856, 0.728], ["O", 0.3095, 0.0535, 0.6414], ["O", 0.6073, 0.9931, 0.5254], ["O", 0.2134, 0.7696, 0.2891], ["La", 0.8851, 0.548, 0.57], ["Zr", 0.6152, 0.3077, 0.3582], ["O", 0.595, 0.1904, 0.6282], ["O", 0.9192, 0.2777, 0.3836], ["O", 0.2974, 0.5178, 0.8603], ["O", 0.9232, 0.5236, 0.8488], ["O", 0.6786, 0.691, 0.6681], ["O", 0.141, 0.0323, 0.3937], ["O", 0.6746, 0.9816, 0.4132], ["O", 0.0083, 0.3535, 0.8088], ["Zr", 0.3113, 0.2192, 0.4155], ["Zr", 0.7482, 0.1159, 0.3494], ["Zr", 0.7205, 0.1408, 0.5845], ["O", 0.4522, 0.6552, 0.277], ["La", 0.3181, 0.2418, 0.6883], ["Zr", 0.8766, 0.7223, 0.7037], ["O", 0.8372, 0.035, 0.781], ["O", 0.8657, 0.092, 0.6199], ["O", 0.4177, 0.3936, 0.4695], ["Zr", 0.5385, 0.5518, 0.7457], ["O", 0.674, 0.5414, 0.5531], ["O", 0.0184, 0.6786, 0.7317], ["O", 0.1594, 0.1567, 0.6045], ["O", 0.4741, 0.3779, 0.3563], ["O", 0.2448, 0.5605, 0.7569], ["O", 0.3474, 0.7496, 0.4918], ["O", 0.9032, 0.9584, 0.4309], ["O", 0.6391, 0.1807, 0.3097], ["O", 0.8033, 0.6395, 0.8878], ["O", 0.3874, 0.8789, 0.3637], ["O", 0.1495, 0.3973, 0.6172], ["O", 0.9979, 0.7914, 0.6314], ["Zr", 0.1687, 0.8661, 0.7704], ["O", 0.5574, 0.4129, 0.6827], ["O", 0.22, 0.3097, 0.3739], ["Zr", 0.1178, 0.4113, 0.3882], ["O", 0.2057, 0.0587, 0.7495], ["O", 0.4424, 0.1674, 0.493], ["H", 0.339, 0.3345, 0.2064], ["H", 0.124, 0.7122, 0.2746], ["H", 0.1723, 0.9775, 0.2511], ["H", 0.4487, 0.6583, 0.2371], ["H", 0.2721, 0.5058, 0.8988], ["H", 0.9688, 0.5994, 0.8737], ["H", 0.4881, 0.4883, 0.8532], ["H", 0.747, 0.6802, 0.8868]]}, "definitions": "The barrier for holes is the channel's valence edge less the insulator's, and that for electrons is the insulator's conduction edge less the channel's. By our own rule, the glass's valence edge passes over one filled level for every 20 anions, which in oxides usually puts it 0.2 to 0.7 eV under the highest, and with nitrogen can put it further. Its conduction edge passes over up to as many empty levels that are spread over fewer than ten atoms.", "run_times": ["r²SCAN and HSE06 on the channel in our DFT code, 2 runs (3 to 12 atoms): 24 to 45 s each on 16 vCPUs (AMD EPYC, Intel Xeon).", "melt, quench and vibrations of the glass with PET-MAD, 6 runs (87 atoms): 1,608 to 2,473 s each on 4 vCPUs (AMD EPYC).", "r²SCAN relaxation of the glass in our DFT code, 6 runs (87 atoms): 138 to 310 s each on 16 vCPUs (AMD EPYC, Intel Xeon).", "levels of the glass in our DFT code, once with HSE06 and twice with dielectric-dependent PBE0, 6 runs (87 atoms): 218 to 367 s each on 16 vCPUs (AMD EPYC, Intel Xeon).", "melt and quench of the film with PET-MAD, 16 runs (128 atoms): 1,091 to 3,009 s each on 4 vCPUs (AMD EPYC, Intel Xeon).", "relaxation of the sheet on the film with PET-MAD and D3, 16 runs (164 atoms): 235 to 775 s each on 4 vCPUs (AMD EPYC, Intel Xeon).", "r²SCAN+rVV10 relaxation of the stack in our DFT code, 16 runs (164 atoms): 88 to 210 s each on 16 vCPUs (AMD EPYC, Intel Xeon)."]}